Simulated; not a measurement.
{"formula": "LaRh4Ir2", "space_group": "I4/mmm", "property": "Mössbauer parameters", "of": {"nucleus": "193Ir"}, "method": {"name": "r²SCAN", "program": "dft", "known_error": "These runs use's own PAW data, which differ from the ground state's."}, "notes": ["Spin–orbit coupling is left out, which can move the gradients at and beside Ir. In our tests it moved some heavy elements' by next to nothing, and Bi's in Bi₂Se₃ by over half."], "structure": {"cell": {"a": 6.618, "c": 5.228}, "sites": [["La", "2a", 0, 0, 0], ["Rh", "8h", 0.2991, 0.2991, 0], ["Ir", "4d", 0, 0.5, 0.25]], "relaxed_in": "r²SCAN", "starting_structure": "a calculated one from the Alexandria database"}, "values": {"sites": {"Ir": {"isomer_shift_mm_per_s": 0.94, "quadrupole_splitting_mm_per_s": 0.35, "Vzz_1e21_V_per_m2": 2.25, "asymmetry": 0, "Vzz_axis": "along c (towards a neighbouring Ir)"}}}, "ground_state": {"method": "r²SCAN", "program": "dft", "energy_above_hull_meV_per_atom": 70, "magnetic_order": "none"}, "notes_on_the_results": {"notes": ["The parameters are for atoms at rest. Velocities are for the γ ray of 73 keV. The splitting has the sign of eQVzz, for the ground level's tabulated quadrupole moment Q of +751 mb (Stone, IAEA, INDC(NDS)-0833, 2021).", "At Ir, a coarser mesh of k-points changes the quadrupole splitting by 0.08 mm/s.", "By Löwdin's projections in the DFT code, Ir's d orbitals hold 7.85 electrons, and dxy + dx²−y² − (dxz + dyz)/2 − dz² is +0.22, with z along the axis of Vzz. These counts move charge from anions to cations, so they compare only between sites with like neighbours, and to about 0.03 electron. A positive imbalance makes Vzz more positive, but uneven p orbitals, which aren't counted, often outweigh it.", "The isomer shift is against Ir metal, from the density at the nucleus by a straight line that is fitted to the measured shifts of 7 sites. So few sites make the known error itself unsure, and five of them are complex ions, which we calculated in salts of our own choice."]}, "run_times": {"this_property": ["r²SCAN single point with electric field gradients (7 atoms, 16×16×16 k-mesh): 72 s on 4 vCPUs (Intel Xeon).", "r²SCAN single point with electric field gradients on a coarser k-mesh as a check (7 atoms, 12×12×12 k-mesh): 26 s on 4 vCPUs (Intel Xeon).", "r²SCAN single point (7 atoms, 768 k-points): 26 s on 4 vCPUs (Intel Xeon).", "Together these used 8.3 vCPU-minutes."]}}